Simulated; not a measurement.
{"formula": "NiRuAl2", "space_group": "P4/mmm", "property": "electric field gradients and quadrupole couplings", "method": {"name": "r²SCAN", "program": "our DFT code", "known_error": "In our tests on 74 crystals, 83 quadrupole couplings of various elements lay typically 10% from the measured ones, and within 25% four times in five, though small ones can be far off."}, "notes": ["The gradients are for atoms at rest. Vzz is the tensor's principal value of largest size. A coupling is the size of eQVzz/h, for the isotope's tabulated quadrupole moment Q (Stone, IAEA, INDC(NDS)-0833, 2021).", "The gradient at Ni is less sure than the known error says. In our repeats of gradients over 0.3 × 10²¹ V/m² that passed our other checks, our DFT code's and VASP's sizes differed by over a quarter at 17 of 48 sites of Ni and 12 of 44 of Ir, against 4% of all others."], "caution": "Some of these results are doubtful; see the notes after them.", "structure": {"cell": {"a": 2.978, "c": 5.678}, "sites": [["Ni", "1a", 0, 0, 0], ["Ru", "1b", 0, 0, 0.5], ["Al", "2h", 0.5, 0.5, 0.2501]], "relaxed_in": "r²SCAN", "starting_structure": "a calculated one from the Open Quantum Materials Database"}, "values": {"sites": {"Ni": {"Vzz_1e21_V_per_m2": -3.34, "asymmetry": 0.0, "isotope": "61Ni", "quadrupole_coupling_size_MHz": 13.1, "highest_NQR_line_MHz": 6.53}, "Ru": {"Vzz_1e21_V_per_m2": 3.25, "asymmetry": 0.0, "isotope": "101Ru", "quadrupole_coupling_size_MHz": 36.2, "highest_NQR_line_MHz": 10.9}, "Al": {"Vzz_1e21_V_per_m2": 0.27, "asymmetry": 0.0, "Vzz_axis": "along c (towards a neighbouring Al)", "isotope": "27Al", "quadrupole_coupling_size_MHz": 0.96, "highest_NQR_line_MHz": 0.288}}}, "ground_state": {"method": "r²SCAN", "program": "our DFT code", "energy_above_hull_meV_per_atom": 39, "magnetic_order": "none"}, "notes_on_the_results": {"notes": ["By Löwdin's projections, Al's p orbital along the axis of Vzz holds 0.75 electrons, and the two across it 0.76 each on average. These counts move charge from anions to cations, so they compare only between sites with like neighbours, and to about 0.03 electron. In our tests an imbalance of under 0.2 electron followed the gradient poorly.", "At Ni and Ru, a coarser mesh of k-points may change the gradient by up to a quarter, or by 0.04 × 10²¹ V/m² where it is small.", "The remaining notes are on the crystal's structure and ground state.", "The crystal lies 39 meV per atom above another structure of this formula, one from OQMD in space group P4/mmm too but with its atoms arranged differently."]}, "run_times": {"this_property": ["Our DFT code, r²SCAN single point with electric field gradients (4 atoms, 20,384 k-points): 9 s on 16 vCPUs (AMD EPYC).", "Our DFT code, r²SCAN single point with electric field gradients (4 atoms, 7,220 k-points): 29 s on 4 vCPUs (Intel Xeon).", "Our DFT code, r²SCAN single point (4 atoms, 3,872 k-points): 19 s on 4 vCPUs (Intel Xeon).", "Together these used 5.6 vCPU-minutes."]}}